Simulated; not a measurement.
{"formula": "Sr2V2O7", "space_group": "C2/m", "property": "point defect", "of": {"defect": "Eu on Sr's site"}, "method": {"name": "HSE06 supercell at one k-point, with the atoms held where r²SCAN left them after a search in PBEsol, and corrected for its size", "program": "VASP 6.6.1, with our DFT code for the band gap and the permittivities, and pydefect 0.10.1 for the correction", "known_error": "Levels of a 4f shell weren't checked against measurement, but in r²SCAN Eu's lay 1.1 and 2.9 eV nearer the valence band, in two crystals, than an empirical model of spectra puts them."}, "notes": ["Charges from +3 to −1 were calculated, in a supercell of 55 atoms whose images lie 9.7 Å apart. There, at one mean-value k-point, away from Γ, VASP relaxed 19 defect structures with PBEsol, and then, with r²SCAN, the best at each charge that the defect held. A relaxation stops, often at its first step in the second functional, once it is predicted to gain under 4 meV more in the first or 8 meV in the second, and that gain is counted. One that runs out of steps may have up to 50 meV left. The size correction (after Kumagai and Oba) uses a static permittivity of 7.9 to 9.2 by axis.", "VASP then ran HSE06 on four of the defect's structures and on the perfect cell, with the atoms held. Those are the states that were stable in r²SCAN or might become so, with any other spin that lay lowest in PBEsol but that neither of the two could hold, and the hybrid hasn't tested any other charge. The valence-band top is the perfect cell's highest level, moved by r²SCAN's step from its k-point to the true top, and the gap of 4.9 eV is HSE06's by our DFT code.", "Each charge's spin was set by Hund's rule.", "The remaining notes are on the crystal's structure and ground state.", "In our tests on thirteen oxides of pentavalent V, the gap in r²SCAN was from 13% narrower than the measured one to 30% wider, and more often wider."], "caution": "Some of these results are doubtful; see the notes after them.", "values": {"stable_charges": null, "transition_levels": null}, "structure": {"cell": {"a": 7.604, "b": 9.711, "c": 4.994, "beta": 101.29}, "sites": [["Sr", "4g", 0, 0.3012, 0], ["V", "4i", 0.2186, 0, 0.4168], ["O", "2c", 0, 0, 0.5], ["O", "4i", 0.3717, 0, 0.7096], ["O", "8j", 0.2408, 0.143, 0.2331]], "relaxed_in": "r²SCAN", "starting_structure": "a calculated one from the Alexandria database"}, "ground_state": {"method": "r²SCAN", "program": "our DFT code", "energy_above_hull_meV_per_atom": 26, "magnetic_order": "none"}, "notes_on_the_results": {"notes": ["Its levels in HSE06 aren't settled, since not every run finished soundly.", "Counting from the valence-band top, the study from r²SCAN's energies, in the same gap, has (+1/0) at 2.86 eV.", "These further numbers aren't settled. By HSE06's own states, at +1 and 0, the charge is +1 throughout the gap.", "The remaining notes are on the crystal's structure and ground state.", "The crystal lies 26 meV per atom above another structure of this formula, in space group P4_1."]}, "run_times": {"this_property": ["Our DFT code, r²SCAN single point (11 atoms, 48 k-points): 9 s on 4 vCPUs (AMD EPYC).", "Our DFT code, HSE06 single point with band energies (11 atoms, 36 k-points, bands at 4 k-points): 41 s on 16 vCPUs (AMD EPYC).", "Our DFT code, r²SCAN single point with band energies (11 atoms, 135 k-points, bands at 4 k-points): 10 s on 4 vCPUs (AMD EPYC).", "Our DFT code, r²SCAN DFPT Γ-point phonons, permittivity and Born charges with their ground state (11 atoms, 48 k-points, further k-points of its own for the field's response): 23 s on 16 vCPUs (AMD EPYC).", "pydefect, finite-size charge corrections, 22 runs: 2 s each on 4 vCPUs, summing to 44 s.", "Its runs, timed or not, include those on the perfect crystal, and the semilocal search for the defect's structures."]}}